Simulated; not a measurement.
{"formula": "Au8GaSi2", "space_group": "C2/m", "property": "optical response and colour of a metal", "method": {"name": "r²SCAN", "program": "dft", "known_error": "In our tests on 21 metals, its reflectance near 633 nm missed the measured one by 4 percentage points in the median, but by 19 to 28 in copper, TiN and AuAl₂, and in an earlier test by 38 in VN."}, "notes": ["The spectrum is that of independent particles, without local fields or spin–orbit coupling. The free electrons' damping isn't calculated, but taken as 0.1 eV. The transitions between bands are smeared by 0.1 eV, and their lifetimes, which would smooth peaks and dips, are left out.", "A reflectance is a flat surface's at normal incidence, and the colour is that of its mirror reflection in daylight. They and ε are means over polarisations. The film is free-standing and has that mean ε, and the sunlight is AM1.5G. The sphere is far smaller than the wavelength, and a value for a range is a mean over photon energy.", "r²SCAN puts the filled d bands of Au too high, so any transitions from them begin too low, in a true metal by some tenths of an eV.", "The lowest plasmon is taken as the first energy at which ε₁ rises through zero with an ε₂ under 2, or under 5 if that zero is sharp."], "caution": "The crystal's structure or ground state is in some doubt; see the notes after the results.", "structure": {"cell": {"a": 17.537, "b": 3.51, "c": 6.409, "beta": 95.97}, "sites": [["Au", "4i", 0.0658, 0, 0.6539], ["Au", "4i", 0.1568, 0, 1.0456], ["Au", "4i", 0.3072, 0, 0.2961], ["Au", "4i", 0.4385, 0, 0.7086], ["Ga", "2a", 0, 0, 0], ["Si", "4i", 0.294, 0, 0.6839]], "relaxed_in": "r²SCAN", "starting_structure": "a calculated one from the Alexandria database"}, "values": {"unscreened_plasma_energy_of_free_electrons_eV": 4.75, "least_unscreened_plasma_energy_over_polarisations_eV": 4.1, "polarisation_of_plasmon_and_onset": "in the direction in which the crystal conducts best", "lowest_plasmon_eV": null, "interband_onset_eV": null, "reflectance_percent": {"450 nm": 63, "550 nm": 73, "633 nm": 76, "650 nm": 77}, "permittivity_at_633_nm": {"ε1": -21, "ε2": 21}, "interband_ε2": {"0.5 eV": 110, "0.75 eV": 89, "1 eV": 67, "1.25 eV": 54, "1.5 eV": 40, "2 eV": 19, "3 eV": 9.5, "5 eV": 5.4}, "plasmonic_quality_−ε1/ε2_at_633_nm": 1.0, "colour_CIELAB": {"L*": 88, "a*": 0, "b*": 8, "C*": 8}, "sunlight_absorbed_by_an_opaque_piece_percent": 27, "daylight_through_a_10_nm_film_percent": 23, "width_of_hyperbolic_range_eV": 0.0, "absorption_of_a_small_sphere_in_water_um2_per_um3": {"400 to 700 nm": 16, "700 to 1350 nm": 2.5}, "mean_interband_ε2_from_800_to_2500_nm": 70}, "ground_state": {"method": "r²SCAN", "program": "dft", "energy_above_hull_meV_per_atom": 47, "magnetic_order": "none"}, "notes_on_the_results": {"notes": ["The free electrons' plasma energy is 4.75 eV (5.3 at 25° from c, 4.8 at 19° from a and 4.1 along b). The plasmon is given for light polarised in the direction in which the crystal conducts best. That polarisation's ε₁ first rises through zero at 10.94 eV, but with an ε₂ of 2.0 that is too damped to count as a plasmon. With such a loss a zero counts only if its width is under a fifth of its energy, and this one's width is 8.73 eV. That polarisation has no plasmon up to 21 eV.", "For light polarised in the direction in which the crystal conducts best, the ε₂ of the transitions between bands is already over 1 at 0.3 eV, the lowest energy that is looked at, so no onset is given.", "At 633 nm, depending on the polarisation, the reflectance runs from 74 to 79%, a contrast of 4 points by the unrounded values.", "The absorption of a small sphere of it in water has no strong, clear peak between 0.5 and 5 eV, but rises to 87 μm² per μm³ by 5 eV. The sphere's plasmon needs ε₁ near −3.5 and a small ε₂.", "From 0.51 eV to 0.56 eV, ε₁ is negative for one polarisation and positive for another. But to count as hyperbolic it has to be larger in size than ε₂ in both, and no such range is 0.05 eV wide. Within that stretch it comes nearest at 0.53 eV, where ε is −65 + 123i at 35° from c and 1.2 + 118i along b.", "The remaining notes are on the crystal's structure and ground state.", "The crystal's relaxation moved far from the starting structure."]}, "run_times": {"this_property": ["r²SCAN single point with independent-particle optics (11 atoms, 360 k-points, 180-point k-mesh for the optics, 146 bands, k·p interpolation between the k-points): 42 s on 16 vCPUs (AMD EPYC)."]}}